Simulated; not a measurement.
{"formula": "Y4Mo2Ga3C3", "space_group": "C2/c", "property": "Bader charges", "method": {"name": "r²SCAN, with Bader's analysis of the density", "program": "our DFT code", "known_error": "In our tests on over 100 crystals, our DFT code's and VASP's mean charges of an element differed by 0.01 e in the median, and by about 0.3 e at most, in perchlorates, where our DFT code's match a calculation with all the electrons."}, "notes": ["A Bader charge is not an oxidation state: in a salt it's usually smaller, and in an alloy it also counts how the atoms share the space.", "Our own script averages the atoms' charges, and gives any maximum of the density on a bond between two like atoms of a non-metal or metalloid to those atoms.", "Electrons between the atoms, as in an electride, count as an atom's unless the density has a maximum there."], "structure": {"cell": {"a": 10.214, "b": 5.978, "c": 14.127, "beta": 105}, "sites": [["Y", "8f", 0.1202, 0.0712, 0.1046], ["Y", "8f", 0.2067, 0.0907, 0.3953], ["Mo", "8f", 0.0633, 0.412, 0.9293], ["Ga", "4e", 0, 0.827, 0.25], ["Ga", "8f", 0.1224, 0.4596, 0.2456], ["C", "4c", 0.25, 0.25, 0], ["C", "8f", 0.0744, 0.2754, 0.4999]], "relaxed_in": "r²SCAN", "starting_structure": "a calculated one from the Open Quantum Materials Database"}, "values": {"mean_charges_e": {"Y": 1.67, "Mo": 0.85, "Ga": -0.96, "C": -1.83}, "mean_basin_volumes_Å3": {"Y": 15.0, "Mo": 15.9, "Ga": 24.2, "C": 14.6}}, "ground_state": {"method": "r²SCAN", "program": "our DFT code", "energy_above_hull_meV_per_atom": 32, "magnetic_order": "none"}, "run_times": {"this_property": ["Our DFT code, r²SCAN single point with Bader charges (24 atoms, 243 k-points): 31 s on 16 vCPUs (AMD EPYC)."]}}